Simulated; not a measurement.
{"step": "cyclo[C(CH(CH3)2)CH2CH2C(CH3)CHCH]* → cyclo[C(CH(CH3)2)CHCH2C(CH3)CHCH]* + H*", "face": "Ru(10-11)", "about": "Part of a network of reactions for the thermal atomic layer deposition of Ru on itself. The slab was cut from the crystal at rev-vdW-DF2's lattice (a = 2.711, c = 4.276 Å), and is 6.5 Å thick, with its lowest 50% of atoms held. In rev-vdW-DF2 its surface energy is 10% above that of the lowest face that was tried, (0001). In rev-vdW-DF2's tests of this slab with Cl, CO and an adatom, a finer k-mesh than the energies' moved an energy of adsorption by up to 0.02 eV (1.0%), a wider cell (where the site was the same) by 0.008 eV (0.4%), and more held layers by 0.09 eV (4.8%), where the percentages are of those energies' mean size.", "method": "Plane-wave PAW DFT in our DFT code. rev-vdW-DF2 made the structures and vibrations, from starts that learned potentials proposed, and r²SCAN+rVV10, optB88-vdW and RPBE are single points on those structures. optB88-vdW is close kin to rev-vdW-DF2, so their agreement shows little, and RPBE has no dispersion, so it binds large fragments too weakly. A star marks what is adsorbed. Each fragment is alone in its cell on a clean face, where a film that grows is crowded and rough. Energies are electronic, with no zero-point energy unless they say so. The slab is Ru96, with its lowest 48 atoms held, in a cell of 1.59 nm² by 25 Å, with a dipole correction. Its k-mesh is 2×2 shifted for structures and 2×2 shifted for energies, which are extrapolated from a Gaussian smearing of 0.2 eV. Each energy had a search for lower electronic states. rev-vdW-DF2's also tested for a magnet, and the other methods have spin only where it found one. Wavenumbers are with the slab held still, so by the reduced mass the stretch of a bond to one of its atoms is too low, by up to about half where that atom is much the lighter. Reactants and products are each at their lowest found, and apart, from runs that aren't among those timed here. Free molecules and solids were relaxed in rev-vdW-DF2 too, in cells and meshes of their own, and each method has one cutoff for them and the slab. Atoms count as bonded within 1.22 times the sum of their covalent radii plus 0.1 Å, and hollows of different stacking aren't told apart.", "search": "The learned potential PET-MAD began 18 scans and 40 guesses with the bonds half made, and refined the lowest, which it also tried at 24 other places. Another learned potential climbed from 32 copies of the lowest tops. DFT tried 2 of the lowest paths, and a lower one may exist. Moves between sites and conformers are taken to be faster than the step. One calculator jumped between all these structures, which is the likely cause of any warning on its trajectory's energy.", "known_errors": ["Against 15 barriers of small molecules on Ru, Rh, Ir and NiAl, derived from measurements (three are those of functionals that match molecular beams, one of them RPBE), the mean absolute error was 0.41 eV (46% of the mean size) in rev-vdW-DF2, 0.50 (55%) in r²SCAN+rVV10, 0.35 (39%) in optB88-vdW and 0.16 (18%) in RPBE. On average rev-vdW-DF2 put the 7 from the gas 0.56 eV (77%) too low, the 5 splittings on the surface 0.29 eV (31%) too low and the 3 recombinations 0.28 eV (22%) too high. In rev-vdW-DF2, 29 differences between them of over 0.2 eV (0.87 on average) were 58% off, and 86% had the right sign. So rev-vdW-DF2 missed our pass mark (0.2 eV and 25%, with differences under 50% off and 85% right in sign). RPBE met it. Trends between faces are barely tested. No measured case had a halogen, a precursor or a large ligand, or was on Mo or a silicide.", "A random 162 steps were searched again on PET-MAD alone, about three times as hard and from another seed. In rev-vdW-DF2 its top was over 0.1 eV lower (about 14% of a typical barrier) in 24, and that much higher in 11. Only 10 of the lower ones were converged saddles that lead to the products, and those were at most 0.5 eV lower.", "As a test of the program alone, VASP made r²SCAN+rVV10 single points on the same structures for 1099 steps of smaller fragments without spin. Its barriers differed from our DFT code's by a mean 0.004 eV (0.6% of their mean size), and by at most 0.03."], "outcome": "The top is a saddle that was converged on DFT's forces, with a negative curvature along its mode. DFT relaxations from its two sides gave the structures before and after it. Those could stop at 0.05 eV/Å, so either may be a shelf and no true minimum.", "top_above_the_reactants_eV": {"rev-vdW-DF2": -0.02, "r²SCAN+rVV10": -0.03, "optB88-vdW": 0.0, "RPBE": 0.04, "range": "0.07 eV, of values near zero (0.03 eV without RPBE)"}, "top_above_the_free_molecule_eV": {"rev-vdW-DF2": -2.95, "r²SCAN+rVV10": -3.44, "optB88-vdW": -2.78, "RPBE": -0.43, "range": "3.01 eV, 125% of their mean size (0.66 eV without RPBE)", "signs": "agree"}, "reaction_energy_eV": {"rev-vdW-DF2": -0.67, "r²SCAN+rVV10": -0.75, "optB88-vdW": -0.66, "RPBE": -0.57, "range": "0.18 eV, 27% of their mean size (0.09 eV without RPBE)", "signs": "agree"}, "rates": {"about": "By transition-state theory, at kT/h over the highest in free energy of the top and the two sides, with no tunnelling, diffusion or count of equivalent paths. Where two fragments meet, a constant is per site, and is to be multiplied by both coverages. The adsorbate's atoms vibrate harmonically on a rigid slab, with imaginary modes and those under 50 cm⁻¹ raised to that, which understates the entropy of what is loosely bound.", "°C": [200, 300, 400], "forward": {"rev-vdW-DF2_zero_point_change_to_the_top_eV": -0.06, "rev-vdW-DF2_prefactor_over_the_top_at_300_°C_per_s": "6.3e+12", "log10_rate_constant_per_s": {"rev-vdW-DF2": [13.0, 13.1, 13.1], "r²SCAN+rVV10": [13.0, 13.1, 13.1], "optB88-vdW": [13.0, 13.1, 13.1], "RPBE": [13.0, 13.0, 13.0], "range": [0.0, 0.1, 0.1], "range_without_RPBE": [0.0, 0.0, 0.0]}}, "backward": {"rev-vdW-DF2_zero_point_change_to_the_top_eV": 0.0, "rev-vdW-DF2_prefactor_over_the_top_at_300_°C_per_s": "7.3e+12", "log10_rate_constant_per_s": {"rev-vdW-DF2": [5.3, 6.7, 7.7], "r²SCAN+rVV10": [4.4, 6.0, 7.1], "optB88-vdW": [5.4, 6.8, 7.8], "RPBE": [6.3, 7.5, 8.3], "range": [1.9, 1.5, 1.2], "range_without_RPBE": [1.0, 0.8, 0.7]}}, "from_the_gas": {"about": "Of an ideal gas that is trapped at every collision, and then either leaves or takes this step, on 15 sites a nm².", "collisions_per_site_and_s_at_10_Pa": [6900.0, 6300.0, 5800.0], "log10_chance_per_collision": {"rev-vdW-DF2": [0.0, 0.0, 0.0], "r²SCAN+rVV10": [0.0, 0.0, 0.0], "optB88-vdW": [0.0, 0.0, 0.0], "RPBE": [-0.4, -1.3, -1.9], "range": [0.4, 1.3, 1.9], "range_without_RPBE": [0.0, 0.0, 0.0]}}}, "in_rev-vdW-DF2": {"apart": {"cyclo[C(CH(CH3)2)CH2CH2C(CH3)CHCH]*": "C to 1 Ru (×5); H to 1 Ru", "cyclo[C(CH(CH3)2)CHCH2C(CH3)CHCH]*": "C to 1 Ru (×5)", "H*": "H to 3 Ru"}, "along_the_path": {"before": {"eV_against_the_top_on_the_structures_mesh": 0.0, "parting_C21–H23_Å": 1.29, "bonded": "C to 1 Ru (×5); H to 1 Ru"}, "top": {"eV_against_the_top_on_the_structures_mesh": 0.0, "parting_C21–H23_Å": 1.38, "bonded": "C to 1 Ru (×5); H to 1 Ru"}, "after": {"eV_against_the_top_on_the_structures_mesh": -0.41, "parting_C21–H23_Å": 2.74, "bonded": "C to 1 Ru (×5); H to 2 Ru"}}, "at_the_top": {"bonds_to_the_slab_Å": {"C5–Ru(s)": [2.18], "C6–Ru(s)": [2.27], "C8–Ru(s)": [2.18], "C10–Ru(s)": [2.2], "C21–Ru(s)": [2.32], "H23–Ru(s)": [1.75]}, "own_bonds_Å": {"C1–C5": 1.51, "C5–C6": 1.44, "C6–C8": 1.46, "C8–C10": 1.48, "C10–C11": 1.53, "C11–C13": 1.52, "C11–C17": 1.54, "C10–C21": 1.46, "C21–H23": 1.38, "C5–C24": 1.51, "C21–C24": 1.52}, "bader_charge_e": -0.33, "bader_charges_e": {"C1": 0.02, "C5": -0.09, "C6": -0.14, "C8": -0.12, "C10": -0.1, "C11": 0.06, "C13": 0.01, "C17": 0.02, "C21": -0.08, "C24": 0.06}, "work_function_eV": {"clean": 5.2, "with_it": 4.24}, "d_band_centre_of_the_bonded_atoms_when_clean_eV": -1.37, "largest_move_of_a_slab_atom_Å": 0.17, "wavenumbers_cm-1": "338i 49 73 81 111 131 184 201 213 254 271 275 310 326 336 374 402 421 435 485 522 524 611 680 694 717 776 830 837 884 895 917 934 951 980 999 1019 1058 1076 1083 1119 1131 1153 1184 1216 1240 1255 1265 1297 1332 1336 1341 1357 1365 1381 1388 1392 1411 1426 1432 1442 1447 1636 2575 2735 2795 2837 2893 2920 2933 2935 2952 2983 2989 3002 3012 3023 3025", "structure_Å": "C1 0.00 0.00 2.82; H2 0.09 1.00 2.35; H3 0.95 -0.53 2.68; H4 -0.14 0.18 3.90; C5 -1.16 -0.78 2.25; C6 -2.38 -0.07 1.96; H7 -2.38 1.02 2.12; C8 -3.68 -0.72 1.89; H9 -4.52 -0.11 2.24; C10 -3.78 -2.17 2.13; C11 -5.11 -2.67 2.69; H12 -5.91 -2.44 1.93; C13 -5.16 -4.17 2.97; H14 -6.20 -4.51 3.08; H15 -4.69 -4.79 2.17; H16 -4.62 -4.43 3.89; C17 -5.52 -1.91 3.97; H18 -4.74 -2.02 4.74; H19 -5.68 -0.84 3.79; H20 -6.45 -2.33 4.37; C21 -2.55 -2.92 2.40; H22 -2.71 -3.84 2.98; H23 -2.03 -3.62 1.32; C24 -1.31 -2.16 2.86; H25 -1.38 -2.06 3.96; H26 -0.40 -2.76 2.66; Ru(s) -1.31 -0.75 0.08; Ru(s) -3.98 -0.42 -0.25; Ru(s) -3.14 -2.92 0.16"}}, "notes": ["Whatever has over nine atoms other than H is in a wider cell than the rest. Each energy is taken against its own cell's clean slab.", "No barrier was sought between the gas and its adsorbed state."], "run_times": ["a search for a fragment's poses with the learned potential PET-MAD (122 atoms): 840 s on 16 vCPUs (AMD EPYC).", "a search for a step's saddles with the learned potential PET-MAD (122 atoms): 1,195 s on 16 vCPUs (AMD EPYC).", "rev-vdW-DF2 search for a saddle and its ends in our DFT code, with the learned potential PET-MAD choosing the steps (122 atoms): 3,157 s on 16 vCPUs (Intel Xeon).", "rev-vdW-DF2 relaxation of a slab in our DFT code (96 atoms): 107 s on 16 vCPUs (Intel Xeon).", "rev-vdW-DF2 single point on a slab in our DFT code, with a search for lower electronic states, 3 runs (96 to 122 atoms): 45 to 714 s each on 16 vCPUs (AMD EPYC, Intel Xeon).", "r²SCAN+rVV10 single point on a slab in our DFT code, with a search for lower electronic states, 2 runs (96 to 122 atoms): 422 to 462 s each on 16 vCPUs (AMD EPYC, Intel Xeon).", "optB88-vdW single point on a slab in our DFT code, with a search for lower electronic states, 2 runs (96 to 122 atoms): 58 to 88 s each on 16 vCPUs (AMD EPYC).", "RPBE single point on a slab in our DFT code, with a search for lower electronic states, 2 runs (96 to 122 atoms): 39 to 149 s each on 16 vCPUs (AMD EPYC, Intel Xeon).", "searches for saddles and their ends with a learned potential, and not DFT (122 atoms): 22 s on one shared H100.", "rev-vdW-DF2 force constants of an adsorbate by finite differences in our DFT code, 5 runs (122 atoms): 1,211 to 3,684 s each on 16 vCPUs (AMD EPYC, Intel Xeon)."]}